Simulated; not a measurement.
{"formula": "Ba2CaSi2O6", "space_group": "R-3m", "property": "electric field gradients and quadrupole couplings", "method": {"name": "r²SCAN", "program": "dft", "known_error": "In our tests on 74 crystals, 83 quadrupole couplings of various elements lay typically 10% from the measured ones, and within 25% four times in five, though small ones can be far off."}, "notes": ["The gradients are for atoms at rest. Vzz is the tensor's principal value of largest size. A coupling is the size of eQVzz/h, for the isotope's tabulated quadrupole moment Q (Stone, IAEA, INDC(NDS)-0833, 2021).", "The remaining notes are on the crystal's structure and ground state.", "The gap in r²SCAN is typically 20 to 30% too narrow, by our tests."], "values": {"sites": {"Ba": {"Vzz_1e21_V_per_m2": 14.0, "asymmetry": 0.0, "isotope": "137Ba", "quadrupole_coupling_size_MHz": 79.7, "highest_NQR_line_MHz": 39.8}, "Ca": {"Vzz_1e21_V_per_m2": 0.09, "asymmetry": 0.0, "isotope": "43Ca", "quadrupole_coupling_size_MHz": 0.088, "highest_NQR_line_MHz": 0.019}, "Si": {"Vzz_1e21_V_per_m2": -2.2, "asymmetry": 0.0}, "O": {"Vzz_1e21_V_per_m2": 1.66, "asymmetry": 0.4, "Vzz_axis": "towards a neighbouring Si", "isotope": "17O", "quadrupole_coupling_size_MHz": 1.03, "highest_NQR_line_MHz": 0.298}}}, "structure": {"cell": {"a": 5.89, "c": 18.088}, "sites": [["Ba", "6c", 0, 0, 0.2546], ["Ca", "3a", 0, 0, 0], ["Si", "6c", 0, 0, 0.4367], ["O", "18h", 0.15, 0.85, 0.5948]], "relaxed_in": "r²SCAN", "starting_structure": "a calculated one from the Alexandria database"}, "ground_state": {"method": "r²SCAN", "program": "dft", "energy_above_hull_meV_per_atom": 108, "magnetic_order": "none"}, "notes_on_the_results": {"notes": ["By Löwdin's projections, O's p orbital along the axis of Vzz holds 1.65 electrons, and the two across it 1.73 each on average. These counts move charge from anions to cations, so they compare only between sites with like neighbours, and to about 0.03 electron. In our tests an imbalance of under 0.2 electron followed the gradient poorly."]}, "run_times": {"this_property": ["r²SCAN single point with electric field gradients (11 atoms, 200 k-points): 7 s on 4 vCPUs (AMD EPYC).", "r²SCAN single point (11 atoms, 200 k-points): 8 s on 4 vCPUs (AMD EPYC).", "Together these used 60 vCPU-seconds."]}}